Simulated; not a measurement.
{"material": "amorphous Ta₀.₇Ca₀.₃O₂.₀₅ on 4H-SiC", "family": "amorphous insulators on GaN and silicon carbide", "design": {"channel": "4H-SiC", "host": "Ta", "guest": "Ca", "share": 0.3, "nitrogen": 0}, "what": "band alignment of amorphous Ta₀.₇Ca₀.₃O₂.₀₅ on 4H-SiC(0001)", "method": "The line-up is the mean of 10 stacks in r²SCAN, and the insulator's edges are the median of 6 vibrating cells in dielectric-dependent PBE0. All were quenched with the learned potential PET-MAD. The channel's edges are HSE06's, with spin–orbit coupling. The code is our DFT code, but for the channel's lattice and spin–orbit shift and the permittivity, which are VASP's. The interfaces are abrupt, with no interlayer. A stack has a gap if r²SCAN gives it over 0.3 eV at its one k-point. The others are averaged in, and the barriers are unsound if they are the majority. The optical permittivity is from r²SCAN in VASP.", "check_against_measurements": {"summary": "Barriers for holes were compared with 18 photoemission values from three groups, mostly of simple oxides on GaN. A change of insulator within one group's values was 0.63 eV off, against 1.03 eV for predicting no change, but among the metal oxides alone it was hardly better than predicting no change. Barriers for electrons failed the same check (1.6 eV off, no better than no change), and oxynitrides, the interface's own dipole and the other properties are unchecked.", "properties": {"barrier for holes": {"bar": "missed, with an error in a change of 0.63 eV, where 0.5 was allowed and predicting no change gives 1.03", "least_change_taken_as_resolved": "0.65 eV"}}, "failed": {"barrier for electrons": "an error in a change of 1.63 eV, against a bar of 0.50 and 1.60 for predicting no change"}}, "known_limit": "Against 12 measured cases on GaN and SiC, ten of this method's conduction edges were within about 0.8 eV, as often high as low. MgO's was about 3 eV too low, and that of an oxide of Al and Ti 1.5 eV too high. So a change in the barrier for electrons between insulators was no better than predicting none.", "caveats": ["By our own rule, a cell is partly crystallised if its cations' strongest Bragg peak is over half a perfect crystal's. Glassy ones have 0.15 to 0.4 of it, and some lie between.", "The hybrid's gaps of these glasses can miss those of real films by about 2 eV either way. Silica's is 9.9 eV against a measured 8.9 (Afanas'ev and Stesmans, 2000), and MgO's barriers on GaN are 2.3 eV for holes and 0.1 for electrons, against a measured 1.2 and 2.8 (Supardan and colleagues, 2019)."], "percent_of_stacks_with_a_gap": 100.0, "channel_gap_ev": 3.137, "values": {"electron_barrier_ev": 0.389, "hole_barrier_ev": 2.495, "insulator_gap_ev": 6.021, "density_g_cm3": 6.231, "optical_permittivity": 3.615}, "standard_errors_of_sampling": {"electron_barrier_ev": 0.084, "hole_barrier_ev": 0.108, "insulator_gap_ev": 0.064, "density_g_cm3": 0.134, "optical_permittivity": 0.082}, "partly_crystallised_but_counted_with_the_rest": {"stacks": "0 of 10", "cells_of_the_glass": "0 of 6"}, "definitions": "The barrier for holes is the channel's valence edge less the insulator's, and that for electrons is the insulator's conduction edge less the channel's. By our own rule, the glass's valence edge passes over one filled level for every 20 anions, which in oxides usually puts it 0.2 to 0.7 eV under the highest, and with nitrogen can put it further. Its conduction edge passes over up to as many empty levels that are spread over fewer than ten atoms.", "run_times": ["r²SCAN and HSE06 on the channel's crystal in our DFT code (8 atoms): 8 s on 16 vCPUs (Intel Xeon).", "melt, quench and vibrations of the glass with PET-MAD, 6 runs (104 atoms): 1,608 to 1,800 s each on 4 vCPUs (AMD EPYC).", "r²SCAN relaxation of the glass in our DFT code, 6 runs (104 atoms): 127 to 1,175 s each on 16 vCPUs (AMD EPYC, Intel Xeon).", "levels of the glass in our DFT code, once with HSE06 and twice with dielectric-dependent PBE0, 6 runs (104 atoms): 307 to 960 s each on 16 vCPUs (AMD EPYC, Intel Xeon).", "melt and quench of the insulator on the channel with PET-MAD, 10 runs (275 atoms): 1,009 to 2,356 s each on 16 vCPUs (AMD EPYC).", "r²SCAN relaxation of the stack in our DFT code, 10 runs (371 atoms): 223 to 1,055 s each on 16 vCPUs (AMD EPYC, Intel Xeon)."]}